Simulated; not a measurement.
{"series": "the Ge vacancy in a stack of SiO₂ on strained Si₀.₅Ge₀.₅(001), by its depth at interface 2, strained Si₀.₅Ge₀.₅(001) under SiO₂", "what_changes": "its depth, and with it the local bonds and strain, and the potential of any built-in field, which in a glass is an accident of this small cell", "about": "These values are gathered from the members' own records, and the series may have further members that aren't given here. A pair of members is compared in the methods that have both. The methods disagree on it if two put it in opposite orders, each by more than any stated margin, and it's otherwise too close to tell if one is within that margin. Signs are counted likewise. A percentage is null where the mean size is within the margin. Agreement between methods doesn't show that they're right.", "quantities": [{"quantity": "the level +1/0, in eV over the valence edge of Si₀.₅Ge₀.₅"}, {"quantity": "the level 0/−1, in eV over the valence edge of Si₀.₅Ge₀.₅"}, {"quantity": "the level −1/−2, in eV over the valence edge of Si₀.₅Ge₀.₅"}, {"quantity": "the level −2/−3, in eV over the valence edge of Si₀.₅Ge₀.₅"}, {"quantity": "the formation energy of charge +1, in eV, with atoms exchanged with their elements and the Fermi level at the valence edge of Si₀.₅Ge₀.₅"}, {"quantity": "the formation energy of charge 0, in eV, with atoms exchanged with their elements", "methods_and_checks": ["Plane-wave PAW DFT, with waves that fade out about a cutoff of 510 eV and end at 561, the one k-point (¼, ¼, ¼) and 0.01 eV of Gaussian smearing. The meta-GGA r²SCAN and the screened hybrid HSE06 each relaxed all the atoms, at a fixed lattice. Each cell is a periodic stack of 200 to 350 atoms or so, and a charge's images are corrected for in a model of layered dielectrics. Each charge has the lowest form that a search found near that site with the charge kept at the defect. Where a level lies outside the stack's gap, one of its charges is only metastable, and may lie several eV over a form that gives its carrier to the bands. A layer's band edges are calculated apart, in the same functional on a k-mesh, and lined up by the potential at its inner atoms. They are the bulk material's, and lack a thin layer's confinement, though a monolayer's are those of the lone sheet. A crystal's have r²SCAN's shift from spin–orbit coupling, which nothing else has, and a glass's lie in the tails of its bands. Against 10 measured levels of dangling bonds at Si and SiC under SiO₂, HSE06 was 0.58 eV off on average (28% of the gap). That failed our check, as it did no better between like cases than predicting no change. On Si its +1/0 levels were on average 0.31 eV too low (28%), and its 0/−1 levels 0.13 eV too high (12%). On SiC those of a C adatom over a second-layer C, which may not be the measured centre, were 2.01 eV too high (62%). Against 46 measured levels of main-group defects in bulk crystals, placed in the middle of such stacks' channels, HSE06 gave a value for 43, and was 0.13 eV off on average (7% of the gap). That missed our marks, but beat predicting no change between like cases. Against 24 measured levels of transition metals placed likewise, HSE06 was 0.18 eV off on average (13% of the gap). That passed our check. Against 9 measured levels in insulators, which are less surely assigned, HSE06 gave a value for 7, and was 0.54 eV off on average (8% of the insulator's calculated gap), mostly too low. That missed our marks, but beat predicting no change between like cases. Against 36 measured valence offsets at insulators, HSE06 was 0.73 eV off on average (36% of their size), mostly too low. That missed our marks, but beat predicting no change between like cases. HSE06's isotropic hyperfine couplings were a median of 22% from 9 measured ones. That missed our marks, but beat predicting no change between like cases. On SiO₂ on strained Si₀.₅Ge₀.₅(001): The disorder of so small a cell leaves a built-in field of about 0.5 V/nm in the film, in HSE06, which shifts its levels with depth."], "members": [{"member": "2.0 Å into the Si₀.₅Ge₀.₅ from interface 2, strained Si₀.₅Ge₀.₅(001) under SiO₂ (at Ge11, which was bonded to three Si and one Ge)", "note": "In HSE06's charge +2, +1 and −3 every held start rebonded, so that the defect left the site at which it was made, or spread into the glass. A level to a charge that stayed includes that rearrangement, which needn't be undone when the carrier returns. In HSE06's charge 0, −1 and −2 a neighbouring Si has moved into the vacant site and left its own, which makes another defect. So a level between such a charge and another joins two different defects. In HSE06 these atoms have left their sites in the clean stack, by up to 2.7 Å: in charge 0, −1 and −2, Si8. The energies and levels of such a charge include that rearrangement. In HSE06's charge −3 the defect's rebonding has left Si17 short of a bond, about 4 Å away and 3.5 Å into the Si₀.₅Ge₀.₅ from interface 2, strained Si₀.₅Ge₀.₅(001) under SiO₂. In HSE06's charge −3 the defect's rebonding has left Ge35 short of a bond, about 5 Å away and 5.9 Å into the Si₀.₅Ge₀.₅ from interface 2, strained Si₀.₅Ge₀.₅(001) under SiO₂. In HSE06's charge −3 the defect's rebonding has left Si38 short of a bond, about 6 Å away and 6.1 Å into the Si₀.₅Ge₀.₅ from interface 2, strained Si₀.₅Ge₀.₅(001) under SiO₂. A carrier on such an atom counts as staying at the defect, but the place given doesn't follow it there. A cell of twice the area moves HSE06's energy of charge +2 by +0.24 eV, +1 by +0.20 eV, 0 by +0.58 eV and −1 by +0.25 eV, so the values aren't converged to better than that.", "HSE06": 2.18, "r²SCAN": 2.16}, {"member": "3.3 Å into the Si₀.₅Ge₀.₅ from interface 2, strained Si₀.₅Ge₀.₅(001) under SiO₂ (at Ge20, which was bonded to two Ge and two Si)", "note": "In r²SCAN charge −1 lies 0.35 eV lower, by its relaxation alone, once the defect has moved to a site nearby, which isn't counted here. In r²SCAN charge −2 lies 1.16 eV lower, by its relaxation alone, once the defect has moved to a site nearby, which isn't counted here. In HSE06 these atoms have left their sites in the clean stack, by up to 2.1 Å: in charge −2, Si21 and Ge31. The energies and levels of such a charge include that rearrangement. In HSE06's charge −2 the defect's rebonding has left Ge13 short of a bond, about 4 Å away and 2.3 Å into the Si₀.₅Ge₀.₅ from interface 2, strained Si₀.₅Ge₀.₅(001) under SiO₂. A carrier on such an atom counts as staying at the defect, but the place given and the model of the images don't follow it there. A cell of twice the area moves HSE06's energy of charge +1 by +0.21 eV and −1 by +0.16 eV, so the values aren't converged to better than that. ", "HSE06": 3.63, "r²SCAN": 3.47}, {"member": "4.9 Å into the Si₀.₅Ge₀.₅ from interface 2, strained Si₀.₅Ge₀.₅(001) under SiO₂ (at Ge27, which was bonded to two Ge and two Si)", "note": "In r²SCAN charge −2 lies 0.12 eV lower, by its relaxation alone, once the defect has moved to a site nearby, which isn't counted here. In HSE06's charge −2 a neighbouring Ge has moved into the vacant site and left its own, which makes another defect. So a level between such a charge and another joins two different defects. In charge −2 the atoms ended in different forms in HSE06 and r²SCAN, so part of their difference is one of structure. A cell of twice the area moves HSE06's energy of charge +1 by +0.22 eV and −1 by +0.18 eV, so the values aren't converged to better than that.", "HSE06": 3.28, "r²SCAN": 3.15}, {"member": "6.2 Å into the Si₀.₅Ge₀.₅ from interface 2, strained Si₀.₅Ge₀.₅(001) under SiO₂ (at Ge35, which was bonded to two Ge and two Si)", "note": "In r²SCAN charge −3 lies 0.22 eV lower, by its relaxation alone, once the defect has moved to a site nearby, which isn't counted here. In r²SCAN charge −4 lies 0.45 eV lower, by its relaxation alone, once the defect has moved to a site nearby, which isn't counted here. A cell of twice the area moves HSE06's energy of charge +1 by +0.19 eV, −1 by +0.17 eV and −2 by +0.23 eV, so the values aren't converged to better than that.", "HSE06": 3.31, "r²SCAN": 3.18}, {"member": "9.0 Å into the Si₀.₅Ge₀.₅ from interface 2, strained Si₀.₅Ge₀.₅(001) under SiO₂ (at Ge56, which was bonded to two Ge and two Si)", "note": "In r²SCAN charge 0 lies 0.12 eV lower, by its relaxation alone, once the defect has moved to a site nearby, which isn't counted here. In r²SCAN charge −2 lies 0.10 eV lower, by its relaxation alone, once the defect has moved to a site nearby, which isn't counted here. In HSE06's charge −3 a neighbouring Ge has moved into the vacant site and left its own, which makes another defect. So a level between such a charge and another joins two different defects. A cell of twice the area moves HSE06's energy of charge −1 by +0.20 eV and −2 by +0.22 eV, so the values aren't converged to better than that.", "HSE06": 3.37, "r²SCAN": 3.23}], "agreement": {"margin": 0.05, "all methods": {"on_each_member's_sign": {"agree": 5, "disagree": 0}, "on_each_pair's_order": {"agree": 8, "disagree": 0, "too_close_to_tell": 2}}, "r²SCAN against HSE06": {"on_each_member's_sign": {"agree": 5, "disagree": 0}, "on_each_pair's_order": {"agree": 8, "disagree": 0, "too_close_to_tell": 2}, "mean_difference": -0.116, "mean_absolute_difference_as_percent_of_the_mean_size": 3.7, "mean_absolute_difference_in_changes_between_members_as_percent_of_their_mean_size": 9.7}}}, {"quantity": "the formation energy of charge −1, in eV, with atoms exchanged with their elements and the Fermi level at the valence edge of Si₀.₅Ge₀.₅"}, {"quantity": "the formation energy of charge −2, in eV, with atoms exchanged with their elements and the Fermi level at the valence edge of Si₀.₅Ge₀.₅"}, {"quantity": "the formation energy of charge −3, in eV, with atoms exchanged with their elements and the Fermi level at the valence edge of Si₀.₅Ge₀.₅"}]}